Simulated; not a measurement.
{"formula": "InAl7N8", "space_group": "Cm", "property": "self-trapping of a carrier as a small polaron", "of": {"carrier": "hole"}, "method": {"name": "r²SCAN supercell at one k-point, searched from several distortions in PBEsol, with the carrier's self-interaction avoided by taking its energy from an orbital of the distorted, neutral cell and its forces from a run with a twentieth of it, and corrected for the cell's size", "program": "VASP 6.6.1, with our DFT code for the permittivities, and pydefect 0.10.1 for the correction", "known_error": "In 34 cases in oxides and halides, of which only three were free holes, it agreed with measurement on whether a carrier traps itself."}, "notes": ["The remaining notes are on the crystal's structure and ground state.", "The gap in r²SCAN is typically 20 to 30% too narrow, by our tests."], "structure": {"cell": {"a": 10.17, "b": 6.314, "c": 7.463, "beta": 132.77}, "sites": [["In", "2a", 0, 0, 0], ["Al", "2a", 0.0872, 0, 0.6678], ["Al", "2a", 0.5007, 0, 0.0077], ["Al", "2a", 0.5767, 0, 0.6676], ["Al", "4b", 0.2497, 0.2528, 0.5039], ["Al", "4b", 0.3372, 0.2498, 0.1753], ["N", "2a", 0.2086, 0, 0.0022], ["N", "2a", 0.277, 0, 0.6696], ["N", "2a", 0.6919, 0, 0.0059], ["N", "2a", 0.7505, 0, 0.6437], ["N", "4b", 0.0273, 0.2674, 0.1858], ["N", "4b", 0.4389, 0.2528, 0.5055]], "relaxed_in": "r²SCAN", "starting_structure": "an ordered model of a disordered alloy, made by putting other elements into a structure from the Materials Project or the Crystallography Open Database and relaxing it with the learned potential PET-OMat"}, "values": {"trapping_energy_eV": 0.0}, "ground_state": {"method": "r²SCAN", "program": "our DFT code", "energy_above_hull_meV_per_atom": 46, "magnetic_order": "none"}, "notes_on_the_results": {"notes": ["The supercell has 64 atoms, and its images lie 9.8 Å apart. In that cell, at one mean-value k-point, away from Γ, VASP relaxed three starting distortions with PBEsol, and then with r²SCAN the lowest that stayed localised and the likeliest that didn't. In r²SCAN, at that k-point, the undistorted cell's highest filled orbital is 87% on N and 12% on In, counting only what lies within spheres about the atoms. The hole's level is the energy of the highest filled orbital of the distorted, neutral cell.", "A localised hole is only metastable, and costs 0.02 eV more than a free one at the valence-band top. So the trapping energy is given as 0, though that cost is within this method's error. Its level lies 1.75 eV above that edge, and the distortion costs 1.77 eV.", "70% of its orbital is on one N, with 6% on another N nearby. The first N's 4 bonds to Al, of 1.94 Å, change by between −0.02 and +1.05 Å. The N moves 0.47 Å relative to those neighbours.", "These energies already include pydefect's correction for the cell's small size, mostly for the ions' polarisation beyond it. It lowers the hole's energy by 0.34 eV and deepens its level by 0.57 eV, but those parts depend on the supercell, and only the totals belong to the crystal. The correction uses a high-frequency permittivity of 4.4 to 4.6 by axis, and a static permittivity of 8.2 to 9.5 by axis.", "A starting distortion around a single atom was calculated for N, and for no other element. A lower state may have been missed, since the starting structures covered three of the six sites of N."]}, "run_times": {"this_property": ["Our DFT code, r²SCAN single point (16 atoms, 63 k-points): 10 s on 4 vCPUs (AMD EPYC).", "Our DFT code, r²SCAN DFPT Γ-point phonons, permittivity and Born charges with their ground state (16 atoms, 63 k-points, 63-point k-mesh for the density and further k-points of its own for the field's response): 34 s on 16 vCPUs (Intel Xeon).", "pydefect, finite-size charge corrections, 5 runs: 2 to 3 s each on 4 vCPUs (AMD EPYC), summing to 13 s."]}}